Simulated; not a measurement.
{"formula": "MgCdS2", "space_group": "I-42d", "property": "refractive index and optical absorption", "method": {"name": "r²SCAN by independent particles, moved to HSE06's gap, without excitons, local fields, phonons or spin–orbit coupling", "program": "dft", "known_error": "In our tests on 54 crystals with direct gaps over 1.2 eV, it missed the refractive index measured below the gap by 3% on average, while Abbe numbers were about a quarter too high, and absorption near the edge was often only half the measured."}, "notes": ["The onsets share the error of HSE06's gap. In our tests on 150 semiconductors to which it gave 1 to 4 eV, HSE06 missed the measured gap by 0.3 eV on average, and was up to about 1 eV too narrow in ionic ones.", "The remaining notes are on the crystal's structure and ground state.", "The gap in r²SCAN is typically 20 to 30% too narrow, by our tests."], "values": {"refractive_index_at_long_wavelengths": 2.12, "electronic_permittivity": 4.49, "refractive_index_at_589_nm": 2.21, "refractive_index_at_589_nm_by_polarisation": {"across c": 2.21, "along c": 2.2}, "birefringence_at_long_wavelengths": 0.009, "birefringence_at_589_nm": 0.01, "abbe_number": 17, "onset_of_direct_absorption_at_1_per_μm_eV": 3.26, "onset_above_band_gap_eV": 0.04, "onset_of_direct_absorption_at_10_per_μm_eV": 4.22, "direct_absorption_at_589_nm_per_μm": 0, "efficiency_of_an_ideal_solar_cell_0.5_μm_thick_by_direct_absorption_percent": 2.4}, "structure": {"cell": {"a": 5.763, "c": 11.54}, "sites": [["Mg", "4a", 0, 0, 0], ["Cd", "4b", 0, 0, 0.5], ["S", "8d", 0.2351, 0.25, 0.125]], "relaxed_in": "r²SCAN", "starting_structure": "a calculated one from the Alexandria database"}, "ground_state": {"method": "r²SCAN", "program": "dft", "energy_above_hull_meV_per_atom": 16, "magnetic_order": "none"}, "notes_on_the_results": {"notes": ["Every transition is moved up by 0.52 eV, which makes the least direct gap 3.23 eV, as in HSE06. That is also its band gap.", "The transition across r²SCAN's least direct gap, at Γ, is allowed: its Kane energy 2|p|²/m is 2.91 eV, as a mean over polarisations (0.00 across c and 8.7 along c). Another strong transition lies only 0.03 eV higher, and isn't counted.", "The polarisations' onsets lie close together: their spread, from where one reaches 1 per μm to where all do, is 0.03 eV.", "Up to 10 eV, the mean ε₂, smoothed, has peaks of 5.5 at 5.4 eV, 8.3 at 7.0 eV and 7.9 at 8.9 eV."]}, "run_times": {"this_property": ["HSE06 single point with band energies (8 atoms, 75 k-points, bands at 3 k-points): 38 s on 16 vCPUs (AMD EPYC).", "r²SCAN single point with independent-particle optics, 2 runs (8 atoms, 5×5×5 k-mesh): 12 s (1 k-point for the optics, 17 empty bands) and 85 s (36 empty bands) on 4 vCPUs (AMD EPYC).", "Together these used 17 vCPU-minutes."]}}